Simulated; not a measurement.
{"formula": "Ca3BiP", "space_group": "R-3c", "property": "relaxed structure and formation energy", "method": {"name": "r²SCAN+rVV10", "program": "our DFT code"}, "notes": ["A learned potential took the relaxation's first steps, and DFT finished it. No distortion of lower symmetry was looked for, except any that an order of spins or orbitals brings, so the crystal may be unstable against one.", "The values with spin–orbit coupling rest on a further run, with no atom moved. All the others leave it out. In our tests on six compounds, our DFT code and VASP differed by 0.01 eV per atom on average in the coupling's effect on the formation energy.", "The hull is built from a list of measured and predicted phases of these elements, in the same method. Most of those were relaxed by a learned potential and then loosely by DFT, which in a few left the potential's cell as it was.", "Without spin–orbit coupling, which lowers free atoms of Tl, Pb, Bi and Po, the cohesive energy is too high.", "The formation energy is relative to fcc Ca, rhombohedral Bi and black P (measured enthalpies usually start from red P or else from white P, which lies higher).", "Without spin–orbit coupling, the gap in r²SCAN+rVV10 of a compound of Pb, Bi or Po can be far wider than the real one, as it is in PbTe and Bi₂Te₃.", "With spin–orbit coupling a gap in r²SCAN+rVV10 is usually too narrow, so it needn't be nearer the real one than the gap without."], "values": {"formation_energy_eV_per_atom": -1.194, "energy_above_hull_meV_per_atom": 29, "cohesive_energy_eV_per_atom": 3.74, "band_gap_eV": 1.09, "gap_is_direct": true, "least_direct_gap_eV": 1.09, "density_g_per_cm3": 3.85, "volume_Å3_per_atom": 31.03, "magnetic_order": "none", "formation_energy_with_spin_orbit_eV_per_atom": -1.18, "band_gap_with_spin_orbit_eV": 0.86, "least_direct_gap_with_spin_orbit_eV": 0.86, "dimensions_of_bonding": 3, "is_polar": false, "nearest_neighbours_Å": {"Ca–P": 2.76, "Ca–Bi": 3.22}, "neighbours": {"Ca": "2 P at 2.76 Å (154° apart), 3 Bi (1 at 3.22 and 2 at 3.80 Å) and 4 Ca at 3.80 Å [1 more Bi at 4.48 Å]", "Bi": "9 Ca (3 at 3.22 and 6 at 3.80 Å) [3 more Ca at 4.48 Å]", "P": "6 Ca at 2.76 Å [PCa₆ octahedron]"}, "lowest_mixture_of_other_formulas": null, "energy_above_that_mixture_meV_per_atom": null}, "structure": {"cell": {"a": 7.702, "c": 18.122}, "sites": [["Ca", "18e", 0.4183, 0, 0.25], ["Bi", "6a", 0, 0, 0.25], ["P", "6b", 0, 0, 0]], "relaxed_in": "r²SCAN+rVV10", "before_relaxation": {"source": "a calculated one from the Alexandria database", "space_group": "R-3c", "cell": {"a": 7.746, "c": 18.305}, "sites": [["Ca", "18e", 0.422, 0, 0.25], ["Bi", "6a", 0, 0, 0.25], ["P", "6b", 0, 0, 0]]}}, "notes_on_the_results": {"notes": ["The crystal lies 29 meV per atom above another structure of this formula, one from OQMD in space group Pnma. That structure has a formation energy of −1.223 eV per atom and 30.9 Å³ per atom, and is listed with 20 atoms in its primitive cell. On its own mesh of k-points, that structure's gap is 1.4 eV in r²SCAN+rVV10.", "No moments survive from a start with parallel spins.", "The band gap is direct, at Γ."], "on_the_method": {"known_error": "On compounds with a large volume per atom in our tests, it missed measured formation enthalpies by 0.06 eV per atom and volumes by 1.7% on average. Its competing phases and elements may have used any of our builds. Put on one zero, their energies agreed within 0.13 meV per atom in nine of ten, but about one magnetic run in fifty ended in another state."}}, "run_times": {"relaxation_and_ground_state": ["The learned potential PET-MAD, first guess at the structure, which DFT may not use (10 atoms): 11 s on 4 vCPUs (AMD EPYC).", "Our DFT code, r²SCAN+rVV10 single point, 3 runs (10 atoms): from 7 s (3×3×3 k-mesh, spin-polarised) to 13 s (5×5×5 k-mesh) on 4 vCPUs (AMD EPYC), summing to 27 s.", "Our DFT code, r²SCAN+rVV10 relaxation (10 atoms, 3×3×3 k-mesh, 4 steps): 7 s on 4 vCPUs (AMD EPYC).", "Our DFT code, r²SCAN+rVV10 single point with band energies (10 atoms, 3×3×3 k-mesh, bands at 49 k-points): 9 s on 16 vCPUs (AMD EPYC).", "Our DFT code, r²SCAN+rVV10 single point with band energies (10 atoms, 3×3×3 k-mesh, bands at 3 k-points): 7 s on 4 vCPUs (AMD EPYC).", "Our DFT code, r²SCAN+rVV10+SOC single point with band energies, 2 runs (10 atoms, 3×3×3 k-mesh): 7 s (bands at 8 k-points) and 7 s (with a search for the band edges over many further k-points) on 16 vCPUs (AMD EPYC).", "Together these used 9.6 vCPU-minutes."]}}